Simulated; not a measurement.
{"formula": "La2CuAs3O", "space_group": "Pnma", "property": "relaxed structure and formation energy", "method": {"name": "r²SCAN", "program": "dft", "known_error": "On compounds other than oxides and halides in our tests, it missed measured formation enthalpies by 0.06 eV per atom and volumes by 1.6% on average. Its competing phases and elements may have used any of our builds. Put on one zero, their energies agreed within 0.13 meV per atom in nine of ten, but about one magnetic run in fifty ended in another state."}, "notes": ["A learned potential took the relaxation's first steps, and DFT finished it. No distortion of lower symmetry was looked for, except any that an order of spins or orbitals brings, so the crystal may be unstable against one.", "The hull is built from a list of measured and predicted phases of these elements, in the same method. Most of those were relaxed by a learned potential and then loosely by DFT, which in a few left the potential's cell as it was.", "In our tests the cohesive energies of 22 transition metals missed by 0.4 eV per atom on average, and a compound carries its elements' errors in proportion.", "The states at the Fermi level are averaged over about 0.1 eV.", "A label such as La1 counts that element's sites, in the structure's order.", "The formation energy is relative to double hcp La, fcc Cu, black As (not its usual form) and O₂ molecules.", "Our list of phases has no other structure of this formula, so none was compared."], "structure": {"cell": {"a": 35.881, "b": 4.042, "c": 4.114}, "sites": [["La", "4c", 0.0343, 0.25, 0.2492], ["La", "4c", 0.3231, 0.25, 0.174], ["Cu", "4c", 0.25, 0.25, 0.6723], ["As", "4c", 0.106, 0.25, 0.7556], ["As", "4c", 0.2093, 0.25, 0.1722], ["As", "4c", 0.3917, 0.25, 0.6422], ["O", "4c", 0.0002, 0.25, 0.7494]], "relaxed_in": "r²SCAN", "before_relaxation": {"source": "a guess, made by putting other elements into another crystal's structure, and relaxing or resizing it with learned potentials", "space_group": "Pnma", "cell": {"a": 35.603, "b": 4.054, "c": 4.101}, "sites": [["La", "4c", 0.0346, 0.25, 0.2492], ["La", "4c", 0.323, 0.25, 0.1839], ["Cu", "4c", 0.2499, 0.25, 0.6856], ["As", "4c", 0.1068, 0.25, 0.7549], ["As", "4c", 0.2089, 0.25, 0.186], ["As", "4c", 0.3918, 0.25, 0.6372], ["O", "4c", 0.0002, 0.25, 0.7487]]}}, "values": {"formation_energy_eV_per_atom": -1.655, "energy_above_hull_meV_per_atom": 0, "cohesive_energy_eV_per_atom": 4.97, "band_gap_eV": 0.0, "states_at_fermi_level_per_eV_per_atom": 0.1, "unenhanced_sommerfeld_coefficient_mJ_per_K2_per_mol_of_atoms": 0.24, "density_g_per_cm3": 6.48, "volume_Å3_per_atom": 21.31, "magnetic_order": "none", "dimensions_of_bonding": 3, "is_polar": false, "nearest_neighbours_Å": {"La–O": 2.37, "Cu–As": 2.49, "As–As": 2.57, "La–As": 3.1}, "neighbours": {"La1": "4 O (2 at 2.37 and 2 at 2.39 Å) and 4 As (1 at 3.28, 1 at 3.31 and 2 at 3.37 Å) [distorted LaO₄As₄ cube]", "La2": "8 As at 3.10 to 3.29 Å and 4 Cu (2 at 3.31, 1 at 3.33 and 1 at 3.34 Å) [1 more As at 4.08 Å]", "Cu": "4 As (2 at 2.49 and 2 at 2.52 Å), 4 Cu at 2.88 Å and 4 La (2 at 3.31, 1 at 3.33 and 1 at 3.34 Å) [CuAs₄ tetrahedron]", "As1 and As3": "2 As at 2.57 Å (104° apart) and 4 La at 3.13 to 3.37 Å", "As2": "4 Cu (2 at 2.49 and 2 at 2.52 Å) and 4 La (2 at 3.10 and 2 at 3.11 Å)", "O": "4 La (2 at 2.37 and 2 at 2.39 Å)"}, "shortest_distances_of_other_pairs_Å": {"La–La": 3.79}, "lowest_mixture_of_other_formulas": [{"formula": "LaCuAs2", "space_group": "Fmm2", "share_of_atoms": 0.571, "formation_energy_eV_per_atom": -0.994, "structure_is_by_analogy": true}, {"formula": "LaAsO", "space_group": "Cmcm", "share_of_atoms": 0.429, "formation_energy_eV_per_atom": -2.534, "structure_is_from": "Alexandria"}], "energy_above_that_mixture_meV_per_atom": -1}, "notes_on_the_results": {"notes": ["Through its 4 As and 4 O, La1 shares edges with 12 La. Through its 8 As, La2 shares faces with 4 La, edges with 4 La and 4 Cu, and corners with 4 La and 8 Cu. Through its 4 As, Cu shares edges with 4 La and 4 Cu, and corners with 8 La and 4 Cu (Cu–As–Cu 108 to 109°).", "The relaxed crystal is itself among the listed phases, one built by analogy with a form of Sm₂CuAs₃O.", "No lower state came from starting with parallel spins."]}, "run_times": {"relaxation_and_ground_state": ["The learned potential PET-MAD, first guess at the structure, which DFT may not use (28 atoms): 15 s on 4 vCPUs (AMD EPYC).", "r²SCAN single point, 5 runs (28 atoms): from 9 s (70 k-points, light settings) to 32 s (144 k-points) on 16 vCPUs, summing to 1.8 min.", "r²SCAN relaxation, 2 runs (28 atoms, 6 steps): 78 s (80 k-points) and 83 s (144 k-points) on 16 vCPUs (Intel Xeon).", "r²SCAN single point with band energies (28 atoms, 80 k-points, bands at 135 k-points): 97 s on 16 vCPUs (Intel Xeon).", "Together these used 98 vCPU-minutes."]}}